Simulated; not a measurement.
{"material": "PdSe₂ on MoSe₂", "family": "stacked monolayers of transition-metal dichalcogenides", "design": {"first": "MoSe2", "second": "PdSe2"}, "what": "The band offsets of one monolayer on another. The barrier for an electron is the second sheet's conduction edge less the first's, and for a hole the first's valence edge less the second's. Where a sheet's two faces are of different elements, the one named last faces the other sheet. A polar sheet's free structure may be given either way up. No sheet's stability was tested. Structures are Cartesian, in Å.", "method": "Each free sheet is relaxed in r²SCAN+rVV10 within its structure type, after a rough relaxation in PBEsol. Its band edges against the vacuum are HSE06's, with r²SCAN's shift by spin–orbit coupling. A slightly strained common cell, relaxed in r²SCAN+rVV10, adds the dipole that joining makes. It stands for a twisted or incommensurate stack, on which the spacing and binding depend. The sheets' mixing of states and screening of each other are left out, as are excitons, and an alloy is one ordered cell. All is in VASP, without spin polarisation.", "check_against_measurements": {"summary": "Five measured barriers for electrons, all between dichalcogenides of Mo, W or Pt, were missed by 0.07 eV on average, and the difference between two that share a sheet by 0.13 eV, against 0.29 for predicting no change. Three are differences of excitons' energies that neglect their binding, so are probably too small (Baranowski 2017, Catanzaro 2023, Zhao 2024), one is converted from a valence offset (Li 2021, with Goryca 2019's gaps), and the only one from tunnelling spectra was missed by 0.26 eV (Zhang 2025). No polar sheet, no sheet of Zr, Hf or Pd, and no gap or binding energy was checked.", "properties": {"barrier for electrons": {"bar": "missed, with only five measured junctions and four independent changes, where it asks for six of each (their error in a change was 0.13 eV, against 0.29 for predicting none)", "least_change_taken_as_resolved": "0.3 eV"}}, "failed": {"barrier for holes": "an error in a change of 1.12 eV, against a bar of 0.35 and 1.07 for predicting no change, mostly through three doubtful measurements among nine"}}, "caution": "Some of these results are doubtful; see the notes after them.", "first": {"name": "MoSe2", "formula": "MoSe2", "structure_type": "trigonal prisms, like MoS₂", "edges_against_the_facing_vacuum_eV": {"r2SCAN": {"valence": -5.551, "conduction": -3.987}, "HSE06": {"valence": -5.744, "conduction": -3.84}, "HSE06_with_spin_orbit_shift": {"valence": -5.643, "conduction": -3.849}}, "edges_in_this_cell's_zone": ["K", "K"], "gap_eV": 1.795, "least_direct_gap_eV": 1.795, "vacuum_rise_from_far_to_facing_side_eV": 0.0, "before_relaxing": {"symbols": ["Se", "Mo", "Se"], "cell": [[3.3536, 0.0, 0.0], [-1.6768, 2.904303, 0.0], [0.0, 0.0, 17.349461]], "positions": [[-0.0, 1.936202, 7.0], [0.0, 0.0, 8.674731], [-0.0, 1.936202, 10.349461]]}, "relaxed": {"symbols": ["Se", "Mo", "Se"], "cell": [[3.307754, 0.0, 0.0], [-1.653877, 2.864599, 0.0], [0.0, 0.0, 17.318361]], "positions": [[-0.0, 1.909733, 7.0], [-0.0, 0.0, 8.65918], [-0.0, 1.909733, 10.318361]]}}, "second": {"name": "PdSe2", "formula": "PdSe2", "structure_type": "pentagons, like PdSe₂", "edges_against_the_facing_vacuum_eV": {"r2SCAN": {"valence": -5.602, "conduction": -3.962}, "HSE06": {"valence": -6.01, "conduction": -3.734}, "HSE06_with_spin_orbit_shift": {"valence": -6.001, "conduction": -3.749}}, "edges_in_this_cell's_zone": ["0.42 Å⁻¹ from Γ", "0.58 Å⁻¹ from Γ"], "gap_eV": 2.252, "least_direct_gap_eV": 2.351, "vacuum_rise_from_far_to_facing_side_eV": 0.0, "before_relaxing": {"symbols": ["Pd", "Pd", "Se", "Se", "Se", "Se"], "cell": [[5.7498, 0.0, 0.0], [0.0, 5.8793, 0.0], [0.0, 0.0, 15.3986]], "positions": [[0.0, 0.0, 7.6993], [2.8749, 2.93965, 7.6993], [2.242422, -0.67612, 7.0], [-2.242422, 0.67612, 8.3986], [0.632478, 2.26353, 7.0], [-0.632478, -2.26353, 8.3986]]}, "relaxed": {"symbols": ["Pd", "Pd", "Se", "Se", "Se", "Se"], "cell": [[5.646176, 0.0, 0.0], [0.0, 5.847984, 0.0], [0.0, 0.0, 15.520992]], "positions": [[0.0, 0.0, 7.760496], [2.823088, 2.923992, 7.760496], [2.21653, 5.15414, 7.0], [3.429645, 0.693845, 8.520992], [0.606557, 2.230148, 7.0], [5.039618, 3.617837, 8.520992]]}}, "alignment": "type I, with both carriers lowest in MoSe₂", "barriers_from_first_into_second_eV": {"electron": 0.129, "hole": 0.328}, "stack": {"principal_strains": [[0.0008, -0.0252], [0.0273, -0.0008]], "spacing_A": 3.354, "rigid_binding_meV_per_A2": 16.15, "rise_of_second_sheet_by_the_dipole_eV": 0.029, "before_relaxing": {"symbols": ["Se", "Mo", "Se", "Se", "Mo", "Se", "Se", "Mo", "Se", "Se", "Mo", "Se", "Se", "Mo", "Se", "Se", "Mo", "Se", "Se", "Mo", "Se", "Se", "Mo", "Se", "Se", "Mo", "Se", "Se", "Mo", "Se", "Se", "Mo", "Se", "Se", "Mo", "Se", "Se", "Mo", "Se", "Se", "Mo", "Se", "Se", "Mo", "Se", "Se", "Mo", "Se", "Se", "Mo", "Se", "Se", "Mo", "Se", "Se", "Mo", "Se", "Se", "Mo", "Se", "Se", "Mo", "Se", "Se", "Mo", "Se", "Pd", "Pd", "Se", "Se", "Se", "Se", "Pd", "Pd", "Se", "Se", "Se", "Se", "Pd", "Pd", "Se", "Se", "Se", "Se", "Pd", "Pd", "Se", "Se", "Se", "Se", "Pd", "Pd", "Se", "Se", "Se", "Se", "Pd", "Pd", "Se", "Se", "Se", "Se"], "cell": [[11.811684, 0.0, 0.0], [-0.463153, 17.216843, 0.0], [0.0, 0.0, 22.115353]], "positions": [[9.193895, 4.17378, 7.0], [10.590527, 5.478086, 8.65918], [9.193895, 4.17378, 10.318361], [8.204315, 1.043445, 7.0], [9.600948, 2.347751, 8.65918], [8.204315, 1.043445, 10.318361], [8.962319, 12.782201, 7.0], [10.358951, 14.086508, 8.65918], [8.962319, 12.782201, 10.318361], [7.972739, 9.651866, 7.0], [9.369371, 10.956173, 8.65918], [7.972739, 9.651866, 10.318361], [6.983159, 6.521531, 7.0], [8.379791, 7.825838, 8.65918], [6.983159, 6.521531, 10.318361], [5.993579, 3.391196, 7.0], [7.390211, 4.695503, 8.65918], [5.993579, 3.391196, 10.318361], [5.004, 0.260861, 7.0], [6.400632, 1.565168, 8.65918], [5.004, 0.260861, 10.318361], [6.751583, 15.129952, 7.0], [8.148215, 16.434259, 8.65918], [6.751583, 15.129952, 10.318361], [5.762003, 11.999617, 7.0], [7.158635, 13.303924, 8.65918], [5.762003, 11.999617, 10.318361], [4.772423, 8.869282, 7.0], [6.169055, 10.173589, 8.65918], [4.772423, 8.869282, 10.318361], [3.782843, 5.738947, 7.0], [5.179475, 7.043254, 8.65918], [3.782843, 5.738947, 10.318361], [2.793264, 2.608612, 7.0], [4.189896, 3.912919, 8.65918], [2.793264, 2.608612, 10.318361], [1.340531, 16.69512, 7.0], [3.200316, 0.782584, 8.65918], [1.340531, 16.69512, 10.318361], [3.551267, 14.347369, 7.0], [4.947899, 15.651675, 8.65918], [3.551267, 14.347369, 10.318361], [2.561687, 11.217034, 7.0], [3.958319, 12.52134, 8.65918], [2.561687, 11.217034, 10.318361], [1.572107, 8.086699, 7.0], [2.968739, 9.391005, 8.65918], [1.572107, 8.086699, 10.318361], [0.582527, 4.956364, 7.0], [1.97916, 6.26067, 8.65918], [0.582527, 4.956364, 10.318361], [11.404631, 1.826029, 7.0], [0.98958, 3.130335, 8.65918], [11.404631, 1.826029, 10.318361], [9.951898, 15.912536, 7.0], [0.0, 0.0, 8.65918], [9.951898, 15.912536, 10.318361], [0.350951, 13.564785, 7.0], [1.747583, 14.869091, 8.65918], [0.350951, 13.564785, 10.318361], [11.173055, 10.43445, 7.0], [0.758003, 11.738756, 8.65918], [11.173055, 10.43445, 10.318361], [10.183475, 7.304115, 7.0], [-0.231577, 8.608421, 8.65918], [10.183475, 7.304115, 10.318361], [0.001231, 11.647895, 14.354857], [3.031344, 8.778421, 14.354857], [5.266971, 9.394946, 15.115353], [0.795718, 8.161898, 13.594361], [2.270029, 11.031372, 15.115353], [3.792661, 6.525472, 13.594361], [5.907073, 11.647895, 14.354857], [8.937186, 8.778421, 14.354857], [11.172813, 9.394946, 15.115353], [6.70156, 8.161898, 13.594361], [8.175871, 11.031372, 15.115353], [9.698503, 6.525472, 13.594361], [0.155616, 5.908948, 14.354857], [3.185729, 3.039474, 14.354857], [5.421356, 3.655998, 15.115353], [0.950103, 2.422951, 13.594361], [2.424413, 5.292424, 15.115353], [3.947045, 0.786524, 13.594361], [6.061457, 5.908948, 14.354857], [9.091571, 3.039474, 14.354857], [11.327198, 3.655998, 15.115353], [6.855944, 2.422951, 13.594361], [8.330255, 5.292424, 15.115353], [9.852887, 0.786524, 13.594361], [0.31, 0.17, 14.354857], [2.87696, 14.517369, 14.354857], [5.112587, 15.133893, 15.115353], [0.641334, 13.900846, 13.594361], [2.115644, 16.770319, 15.115353], [3.638277, 12.264419, 13.594361], [6.215842, 0.17, 14.354857], [8.782802, 14.517369, 14.354857], [11.018429, 15.133893, 15.115353], [6.547176, 13.900846, 13.594361], [8.021486, 16.770319, 15.115353], [9.544118, 12.264419, 13.594361]]}, "relaxed": {"symbols": ["Se", "Mo", "Se", "Se", "Mo", "Se", "Se", "Mo", "Se", "Se", "Mo", "Se", "Se", "Mo", "Se", "Se", "Mo", "Se", "Se", "Mo", "Se", "Se", "Mo", "Se", "Se", "Mo", "Se", "Se", "Mo", "Se", "Se", "Mo", "Se", "Se", "Mo", "Se", "Se", "Mo", "Se", "Se", "Mo", "Se", "Se", "Mo", "Se", "Se", "Mo", "Se", "Se", "Mo", "Se", "Se", "Mo", "Se", "Se", "Mo", "Se", "Se", "Mo", "Se", "Se", "Mo", "Se", "Se", "Mo", "Se", "Pd", "Pd", "Se", "Se", "Se", "Se", "Pd", "Pd", "Se", "Se", "Se", "Se", "Pd", "Pd", "Se", "Se", "Se", "Se", "Pd", "Pd", "Se", "Se", "Se", "Se", "Pd", "Pd", "Se", "Se", "Se", "Se", "Pd", "Pd", "Se", "Se", "Se", "Se"], "cell": [[11.811684, 0.0, 0.0], [-0.463153, 17.216843, 0.0], [0.0, 0.0, 22.179396]], "positions": [[9.199181, 4.177894, 7.012438], [10.588766, 5.471752, 8.690742], [9.19442, 4.172962, 10.367835], [8.205786, 1.048266, 7.005801], [9.592958, 2.343746, 8.683895], [8.197066, 1.047946, 10.355098], [8.960536, 12.783216, 7.004377], [10.353107, 14.085787, 8.67106], [8.959993, 12.794697, 10.338672], [7.972837, 9.653825, 7.013748], [9.367115, 10.950962, 8.68255], [7.977641, 9.659611, 10.365675], [6.988675, 6.52555, 7.012619], [8.37661, 7.823927, 8.689432], [6.987078, 6.519934, 10.363714], [5.999933, 3.396866, 7.000794], [7.388631, 4.691254, 8.683285], [5.984702, 3.400967, 10.346015], [5.002628, 0.262845, 7.008814], [6.395433, 1.56428, 8.676381], [5.013862, 0.262599, 10.350204], [6.753983, 15.13532, 7.005056], [8.147963, 16.433012, 8.6789], [6.757655, 15.142535, 10.347686], [5.759501, 12.000354, 7.013921], [7.14966, 13.302848, 8.678033], [5.762429, 12.003128, 10.362977], [4.780773, 8.871474, 7.008573], [6.164794, 10.167819, 8.689908], [4.767299, 8.870716, 10.364274], [3.786832, 5.744381, 7.0], [5.178492, 7.03926, 8.683562], [3.78538, 5.729205, 10.334269], [2.787159, 2.604153, 7.00754], [4.184645, 3.904324, 8.665017], [2.799755, 2.61327, 10.358858], [1.342287, 16.698318, 7.012593], [3.195037, 0.775846, 8.687679], [1.34049, 16.694954, 10.369351], [3.553004, 14.347806, 7.01039], [4.945094, 15.646369, 8.679378], [3.553736, 14.35243, 10.366122], [2.566954, 11.220572, 7.004311], [3.951123, 12.516151, 8.688967], [2.553857, 11.21123, 10.351471], [1.574785, 8.087649, 7.001669], [2.969437, 9.38459, 8.673267], [1.58626, 8.083676, 10.339455], [0.579818, 4.953897, 7.011124], [1.974762, 6.250344, 8.673023], [0.588206, 4.959741, 10.36951], [11.406196, 1.827897, 7.013778], [0.984341, 3.125116, 8.689084], [11.398989, 1.82536, 10.355504], [9.955478, 15.919478, 7.004225], [-0.004581, -0.008041, 8.686841], [9.95333, 15.910412, 10.36359], [0.356113, 13.568368, 7.003497], [1.746954, 14.865528, 8.683332], [0.351361, 13.556214, 10.330709], [11.170598, 10.434341, 7.002069], [0.751464, 11.725611, 8.670133], [11.176442, 10.437811, 10.364249], [10.184737, 7.305432, 7.014084], [11.580719, 8.607896, 8.678916], [10.195705, 7.316174, 10.351302], [0.006876, 11.646431, 14.421068], [3.030635, 8.787937, 14.416415], [5.262349, 9.404859, 15.159552], [0.783096, 8.164077, 13.702002], [2.257815, 11.002687, 15.141375], [3.802828, 6.566424, 13.732319], [5.913569, 11.638813, 14.422831], [8.93716, 8.779559, 14.40984], [11.161553, 9.411229, 15.174343], [6.700501, 8.15133, 13.68943], [8.160071, 10.989729, 15.161929], [9.700298, 6.541547, 13.704478], [0.154802, 5.907821, 14.406741], [3.191965, 3.047001, 14.415055], [5.420393, 3.668142, 15.15551], [0.95939, 2.419645, 13.695042], [2.404259, 5.260526, 15.154233], [3.95222, 0.814349, 13.713227], [6.065397, 5.904092, 14.414168], [9.098628, 3.03994, 14.411472], [11.324629, 3.67032, 15.157029], [6.866152, 2.403547, 13.700704], [8.313527, 5.254197, 15.15676], [9.873566, 0.813636, 13.69879], [0.314406, 0.169716, 14.413618], [2.882933, 14.525829, 14.419403], [5.111005, 15.148269, 15.159041], [0.641582, 13.903661, 13.72531], [2.098465, 16.739044, 15.156333], [3.659174, 12.30068, 13.714062], [6.219945, 0.162705, 14.411198], [8.786943, 14.519224, 14.412566], [11.006781, 15.157764, 15.179396], [6.550911, 13.879002, 13.706364], [8.00919, 16.737673, 15.138431], [9.56211, 12.281506, 13.728921]]}}, "notes_on_the_results": {"warnings": ["One barrier is too near zero for this method to settle the type of alignment."]}, "run_times": ["r²SCAN+rVV10 relaxation of a free sheet in VASP, on 10×10 k-points (3 atoms): 293 s on 16 vCPUs (Intel Xeon).", "r²SCAN and HSE06 bands of a free sheet in VASP, on 18×18 k-points (3 atoms): 258 s on 16 vCPUs (Intel Xeon).", "r²SCAN bands of a free sheet with spin–orbit coupling in VASP, on 36×36 k-points (3 atoms): 449 s on 16 vCPUs (Intel Xeon).", "r²SCAN+rVV10 relaxation of a free sheet in VASP, on 6×6 k-points (6 atoms): 1,271 s on 16 vCPUs (Intel Xeon).", "r²SCAN and HSE06 bands of a free sheet in VASP, on 8×8 k-points (6 atoms): 266 s on 16 vCPUs (AMD EPYC).", "r²SCAN bands of a free sheet with spin–orbit coupling in VASP, on 16×16 k-points (6 atoms): 505 s on 16 vCPUs (AMD EPYC).", "r²SCAN+rVV10 search for the stack's spacing in VASP, on 2×2 k-points (102 atoms): 2,571 s on 60 vCPUs (Intel Xeon).", "r²SCAN+rVV10 relaxation of the stack in VASP, on 2×2 k-points (102 atoms): 3,174 s on 60 vCPUs (Intel Xeon).", "r²SCAN+rVV10 energy and dipole of the stack in VASP, on 2×2 k-points (102 atoms): 2,360 s on 60 vCPUs (AMD EPYC).", "r²SCAN+rVV10 energy and dipole of the stack's lower sheet in VASP, on 2×2 k-points (66 atoms): 885 s on 60 vCPUs (Intel Xeon).", "r²SCAN+rVV10 energy and dipole of the stack's upper sheet in VASP, on 2×2 k-points (36 atoms): 832 s on 60 vCPUs (AMD EPYC)."]}